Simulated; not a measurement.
{"formula": "MnRu5", "space_group": "Cm", "property": "altermagnetism and spin splitting", "method": {"name": "r²SCAN", "program": "dft", "known_error": "Its classing of a given order agreed with a second analysis for all 137 antiferromagnets in our tests, so it is as sure as the calculated order and structure."}, "notes": ["The remaining notes are on the crystal's structure and ground state.", "r²SCAN can give a metal moments that are too large, or that the real one lacks, and can choose the wrong order."], "caution": "The crystal's structure or ground state is in some doubt; see the notes after the results.", "values": {"is_altermagnet": false, "largest_spin_moment_within_a_sphere_μB": 3.3}, "structure": {"cell": {"a": 9.729, "b": 2.706, "c": 6.323, "beta": 104.06}, "sites": [["Mn", "2a", 0, 0, 0], ["Ru", "2a", 0.0566, 0, 0.6106], ["Ru", "2a", 0.3325, 0, 0.6652], ["Ru", "2a", 0.3862, 0, 0.2794], ["Ru", "2a", 0.6664, 0, 0.3324], ["Ru", "2a", 0.7251, 0, 0.9422]], "relaxed_in": "r²SCAN", "starting_structure": "a calculated one from the Alexandria database"}, "ground_state": {"method": "r²SCAN", "program": "dft", "energy_above_hull_meV_per_atom": 30, "magnetic_order": "antiferromagnetic"}, "notes_on_the_results": {"notes": ["In the calculated order, spins are opposed in all of the Mn–Mn pairs at 2.71 Å. The real crystal's pattern can be another.", "It isn't an altermagnet, since a translation takes one spin's atoms to the other's, which makes the two spins' bands the same at every k-point. None of the orders that were searched is one.", "The remaining notes are on the crystal's structure and ground state.", "In its magnetic order, a distortion shifts atoms by up to 0.01 Å, which is averaged out in the structure that is given."]}}